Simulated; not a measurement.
{"property": "binding of a point defect to a dislocation", "host": "AlN", "host_structure": "wurtzite", "dislocation": "threading mixed (a+c) dislocation", "burgers_vector": "1/3⟨11-23⟩, 5.87 Å long", "line": "[0001]", "glide_plane": "{1-100}", "form": "a bonding that the learned potential proposed, split or spread over 8 Å", "defect": "Sc in place of Al", "series": ["Substitutes for Al, and its vacancy, at the threading mixed (a+c) dislocation in AlN, by defect", "Sc in place of Al at the dislocations of AlN, by dislocation"], "definition": "The defect's energy in the perfect crystal less that at its best place found at the core, each over the same cell without it, so that a positive value means attraction. The defect is defined by the atoms added and removed, and may take any shape. The main value has the Fermi level at the middle of each method's own gap, and on each side the charge that HSE06 makes stable there, among those found. The cores' own bands keep their filling.", "cell": "A periodic cell of 672 atoms, 10.0 Å long along the line, has two straight dislocations of opposite sign. Each lies 17 Å from the nearest other, and the cell was strained to cancel its mean stress, except along the line. One dislocation takes the defect.", "method": "Plane-wave PAW DFT in our DFT code, at 0 K, with no vibrations or spin–orbit coupling. Every run has a cutoff of 330 eV (the middle of its fade, and below the program's default for many elements) and Gaussian smearing of 0.01 eV. r²SCAN relaxed the structures, at its own lattice. The values in HSE06 and a dielectric-dependent r²SCAN hybrid (23.6% exact exchange, which is 1/ε∞ in r²SCAN) are single points on those. Each supercell's energy follows our DFT code's search for lower electronic states, magnetic ones included. The reference is a perfect supercell of 672 atoms with the same length along the line. Forces are under 0.02 eV/Å, at the k-point (¼, ¼, ¼). Charged cells have Kumagai and Oba's correction, with r²SCAN's static permittivity (a mean of 8.2), and the two cells are aligned by the potential at the atoms farthest from the cores. A charge counts only where our own test finds its carriers bound to the defect, and not spread through the cell or along a core. A carrier that only a hybrid's own relaxation would trap is missed.", "search": "At the core the learned potential PET-MAD made 65 relaxations, from unlike sites and from random leaps. At each charge of the main search another learned potential relaxed 45 starts. DFT relaxed 16 structures: the lowest of those and some sites picked for their strain or bonding, and at other charges its own lowest and some with a bond opened. The perfect crystal was searched likewise, with 4 in DFT.", "known_errors": "This kind of calculation missed its small check against measurements. In Si, r²SCAN binds neutral O 44% and neutral B 90% more strongly than measured, and neutral Au 53% more weakly, though measurements average over sites. A weaker check of sites, mostly against images of nitride alloys, passed with 9 of 10: in eight cases in GaN, AlN and diamond (four from one experiment) r²SCAN puts the solute on the observed side of the core, as its size alone would, and in GaN it picks the dislocation that gathers more Al, but not the one that gathers more Mg. Binding energies in other hosts, and the charge levels, are unchecked. In 15 repeats, a cell with 1.8 times the atoms changed r²SCAN's binding by 0.025 eV (3%) on average, and by up to 0.08 eV (20%) for a charged dopant in GaAs. In 5, a longer line changed it by 0.016 eV (1%) on average. In 29 random cases, two searches from different seeds, one twice as wide and neither with exchanges of atoms, gave main values within 0.05 eV in 25. For a vacancy and an interstitial in SiC they differed by 0.6 and 0.7 eV (19 and 66%). In 6 cases the energy at some charge differed by over 0.1 eV, so the other charges and the levels are less sure. On 67 bindings in 14 semiconductors, r²SCAN in VASP differed by 0.024 eV (2%) on average, and at most by 0.18 eV (43%), for Cu in InP. That leaves out five in which VASP ended in another spin state, and those in which it gave no value. In 58 tests of r²SCAN, PBEsol and RPBE on small cells, these settings gave forces within 0.5% of those at 600 eV with the default cores.", "charge": {"at_the_core": 0, "in_the_perfect_crystal": 0}, "binding_energy_eV": {"r²SCAN": 1.49, "HSE06": 1.46, "dielectric-dependent r²SCAN hybrid": 1.56}, "agreement": "All find attraction. They span 0.10 eV, or 7% of their mean size.", "by_charge": {"+2": {"r²SCAN at the core": "6 N + 1 Al at 2.05–2.54 Å, 0.0 μB", "r²SCAN in the perfect crystal": "leaves holes in a band"}, "+1": {"r²SCAN at the core": "4 N at 2.09–2.25 Å, 1.0 μB", "r²SCAN in the perfect crystal": "not calculated"}, "0": {"r²SCAN at the core": "4 N at 2.10–2.25 Å, 0.0 μB", "r²SCAN in the perfect crystal": "4 N at 2.04–2.08 Å, 0.0 μB", "binding_eV": {"r²SCAN": 1.49, "HSE06": 1.46}}, "−1": {"r²SCAN at the core": "4 N at 2.11–2.30 Å, 1.0 μB", "r²SCAN in the perfect crystal": "leaves electrons in a band"}, "−2": {"r²SCAN at the core": "5 N at 2.11–2.37 Å, 0.0 μB, but not stable while the clean core is neutral, so the core itself may hold these carriers", "r²SCAN in the perfect crystal": "leaves electrons in a band"}}, "charge_levels": {"about": "Transitions between the charges that count, in eV above the perfect crystal's valence edge, so with no shallow, hydrogen-like ones. HSE06 has only the charges that r²SCAN makes stable in or near its gap, at the core or in the crystal. The core's are given only within the window in which the clean core stays neutral, as judged by the clean array's bands and by opening or forming a bond to trap two carriers, with like trials of one. Here it's narrowed by a deeper trap, which separate runs found by relaxing a guest's charged form without the guest.", "r²SCAN": {"crystal's_gap": 4.91, "in_the_perfect_crystal": "none found", "window": [0.9, 3.23], "at_the_core": {"0/−1": 3.18}, "binding_eV_with_the_Fermi_level_at_the_window's_ends": [1.49, 1.54]}, "HSE06": {"crystal's_gap": 5.59, "in_the_perfect_crystal": "none found", "window": [1.35, 3.78], "at_the_core": {"+2/0": 1.51}, "binding_eV_with_the_Fermi_level_at_the_window's_ends": [1.77, 1.46]}}, "by_place": {"about": "r²SCAN's binding at each unlike place that it relaxed, with the charge 0 there and in the perfect crystal.", "columns": ["x from the core's middle (Å)", "y", "the clean site's volume (% over the crystal's)", "nearest atoms", "binding (eV)"], "rows": [[-0.2, -3.8, 15.1, "4 N at 2.10–2.25 Å", 1.49], [1.5, -3.0, 12.3, "4 N at 2.07–2.31 Å", 1.3], [0.0, 3.9, 6.3, "4 N at 1.98–2.43 Å", 1.14], [1.5, 4.9, -8.5, "4 N at 1.99–2.10 Å", 0.03], [7.7, -8.6, -0.1, "4 N at 2.04–2.08 Å", 0.01, "between the dislocations"]]}, "structures_in_r²SCAN": {"about": "Of the main states. Atoms are given in Å from the guest, with z along the line, and at the core y normal to {1-100}. The crystal's nearest neighbours are 1.89 Å apart. A Löwdin charge depends on its basis, and suits only a comparison of the two places.", "clean_core": {"period_ang": 4.98, "in_4.98_ang_of_line": {"rings_of_3_4_5_or_7_atoms": {"4": 2}, "atoms_without_their_four_usual_neighbours": {"Al bonded to 3 N": 2, "N bonded to 3 Al": 2}}, "shortest_and_longest_bonds_ang": {"Al–N": [1.78, 2.21]}, "least_and_greatest_bond_angle_deg": [82, 145]}, "at_the_core": {"ang_from_the_core's_middle": 3.8, "side": "away from the extra half-plane (stretched)", "clean_site's_Voronoi_volume_percent_over_the_crystal's": 15.1, "clean_site's_neighbours": {"N": 4}, "electron's_potential_energy_at_the_clean_site_over_the_far_atoms'_eV": -0.78, "nearest_atoms": "4 N at 2.10–2.25 Å", "ang_off_its_site": 0.2, "host_atoms_that_moved_over_0.3_bonds": 0, "Lowdin_charge_e": 1.26, "moment_added_to_the_cell_muB": 0.0, "atoms": ["Sc 0.00 0.00 0.00", "N 0.06 -2.04 -0.48", "N 0.10 -0.06 2.10", "N 1.99 0.85 0.11", "N -1.85 0.79 -1.01", "Al 2.12 0.88 -1.72", "Al -1.70 0.75 2.21", "N -0.08 -0.14 -2.94", "Al -0.01 -1.97 -2.40", "Al 0.03 -1.93 2.61", "Al -3.29 -0.20 -0.40", "Al -1.55 -2.95 -0.07", "Al 1.60 -2.92 0.30"]}, "in_the_perfect_crystal": {"nearest_atoms": "4 N at 2.04–2.08 Å", "ang_off_its_site": 0.07, "host_atoms_that_moved_over_0.3_bonds": 0, "Lowdin_charge_e": 1.18, "moment_added_to_the_cell_muB": 0.0, "relaxation_volume_from_the_cell's_pressure_ang3": 7.1, "atoms": ["Sc 0.00 0.00 0.00", "N 1.70 -0.98 -0.57", "N -1.70 -0.98 -0.57", "N 0.00 1.96 -0.57", "N 0.00 0.00 2.08", "N 0.00 0.00 -2.96", "Al 1.59 -0.92 -2.45", "Al 0.00 1.84 -2.45", "Al -1.59 -0.92 -2.45", "Al 0.00 1.81 2.59", "Al -1.57 -0.90 2.59", "Al 1.57 -0.90 2.59", "Al -1.57 2.74 0.07", "Al 3.16 -0.01 0.07", "Al 1.57 2.74 0.07", "Al -3.16 -0.01 0.07", "Al 1.59 -2.73 0.07", "Al -1.59 -2.73 0.07"]}}, "run_times": ["r²SCAN relaxation of the host alone in the dipole's cell, with a search for lower electronic states, in our DFT code (672 atoms): 486 s on 16 vCPUs (AMD EPYC).", "a search of a defect's sites and shapes, with the learned potential PET-MAD, 2 runs (672 atoms): 252 to 390 s each on 16 vCPUs (Intel Xeon).", "r²SCAN relaxation of the defect in the dipole's cell, with a search for lower electronic states, in our DFT code, 16 runs (672 atoms): 28 to 163 s each on one H100.", "relaxations with a learned potential, and not DFT, 9 runs (672 atoms): 6 to 20 s each on one shared H100.", "r²SCAN relaxation of the host after the guest has left, in the dipole's cell, with a search for lower electronic states, in our DFT code, 2 runs (672 atoms): 28 to 33 s each on one H100.", "HSE06 single point of the defect in the dipole's cell, with a search for lower electronic states, in our DFT code, 4 runs (672 atoms): 40 to 41 s each on one H100.", "HSE06 single point of the host alone in the dipole's cell, with a search for lower electronic states, in our DFT code (672 atoms): 36 s on one H200.", "r²SCAN relaxation of carriers that the clean core traps, in the dipole's cell, with a search for lower electronic states, in our DFT code, 10 runs (672 atoms): 602 to 3,922 s each on 16 vCPUs (AMD EPYC, Intel Xeon).", "HSE06 single point of carriers that the clean core traps, in the dipole's cell, with a search for lower electronic states, in our DFT code, 2 runs (672 atoms): 37 to 50 s each on one H200.", "r²SCAN relaxation of the host after the guest has left, in the dipole's cell, with a search for lower electronic states, in our DFT code (672 atoms): 1,086 s on 16 vCPUs (Intel Xeon).", "HSE06 single point of carriers that the clean core traps, in the dipole's cell, with a search for lower electronic states, in our DFT code, 4 runs (672 atoms): 1,436 to 2,015 s each on 32 vCPUs (Intel Xeon).", "dielectric-dependent r²SCAN hybrid single point of the defect in the dipole's cell, with a search for lower electronic states, in our DFT code (672 atoms): 53 s on one H100.", "dielectric-dependent r²SCAN hybrid single point of the host alone in the dipole's cell, with a search for lower electronic states, in our DFT code (672 atoms): 53 s on one H200.", "r²SCAN relaxation of the host alone in the perfect supercell, with a search for lower electronic states, in our DFT code (672 atoms): 371 s on 16 vCPUs (AMD EPYC).", "r²SCAN relaxation of the defect in the perfect supercell, with a search for lower electronic states, in our DFT code, 4 runs (672 atoms): 26 to 77 s each on one H100.", "HSE06 single point of the defect in the perfect supercell, with a search for lower electronic states, in our DFT code (672 atoms): 41 s on one H100.", "HSE06 single point of the host alone in the perfect supercell, with a search for lower electronic states, in our DFT code (672 atoms): 45 s on one H200.", "dielectric-dependent r²SCAN hybrid single point of the defect in the perfect supercell, with a search for lower electronic states, in our DFT code (672 atoms): 54 s on one H100.", "dielectric-dependent r²SCAN hybrid single point of the host alone in the perfect supercell, with a search for lower electronic states, in our DFT code (672 atoms): 54 s on one H200."]}